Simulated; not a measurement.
{"formula": "SrTiO3", "space_group": "Pm-3m", "property": "relaxed structure and ground state", "method": {"name": "PBEsol", "program": "VASP 6.6.1", "in_general": "The crystal is relaxed with density functional theory in VASP, a plane-wave PAW code, using PBEsol, a GGA functional, with spin. DFT starts from a learned potential's guess (PET-MAD or PET-OMat) where that lies near the starting structure, and from the starting structure too where the guess goes far. A few collinear magnetic orders are tried wherever a moment survives, and the relaxation keeps the starting symmetry unless such an order lowers it. All this is at 0 K, for perfectly ordered crystals, without zero-point energy, spin–orbit coupling, a Hubbard U or long-range dispersion forces. VASP gives the energies, forces and stresses, and our own optimiser moves the atoms and the cell, with the stress corrected for the finite cutoff."}, "structure": {"cell": {"a": 3.892}, "sites": [["Sr", "1a", 0, 0, 0], ["Ti", "1b", 0.5, 0.5, 0.5], ["O", "3c", 0, 0.5, 0.5]], "relaxed_in": "PBEsol", "starting_structure": "a measured one from the Crystallography Open Database", "before_relaxation": {"space_group": "Pm-3m", "cell": {"a": 3.905}, "sites": [["Sr", "1a", 0, 0, 0], ["Ti", "1b", 0.5, 0.5, 0.5], ["O", "3c", 0, 0.5, 0.5]]}}, "values": {"volume_Å3_per_atom": 11.79, "density_g_per_cm3": 5.17, "formation_energy_eV_per_atom": -3.261, "band_gap_eV": 1.84, "least_direct_gap_eV": 2.18, "magnetic_order": "none"}, "measured": ["Measured at an unlisted temperature: a = 3.905 Å (Longo et al., Physical Chemistry Chemical Physics, 2010; COD 7212245). The relaxed volume is 1.0% smaller."], "notes_on_the_results": {"notes": ["Relaxed SrTiO₃: space group Pm-3m, 5 atoms in the primitive cell, 11.79 Å³ per atom, 5.17 g/cm³", "Neighbours: Sr has 12 O at 2.75 Å [SrO₁₂ cuboctahedron]. Ti has 6 O at 1.95 Å [TiO₆ octahedron]. O has 2 Ti at 1.95 Å (180° apart) and 4 Sr at 2.75 Å. The shortest Sr–Ti distance is 3.37 Å, Sr–Sr 3.89 Å and Ti–Ti 3.89 Å.", "Formation energy: −3.261 eV per atom, from fcc Sr (space group Fm-3m), ω-Ti (space group P6/mmm; PBEsol puts this form 14 meV per atom lower than hcp Ti) and O₂ molecules.", "Magnetism: no moments survive from a start with parallel spins.", "Band gap (PBEsol): 1.84 eV, indirect, from R to Γ. The least direct gap is 2.18 eV, at Γ."]}, "run_times": {"this_calculation": ["VASP, PBEsol single point, 2 runs (5 atoms): 16 s (500 k-points) and 27 s (5×5×5 k-mesh, spin-polarised, light settings) on 16 vCPUs (AMD EPYC).", "The learned potential PET-OMat, finite-difference Hessian to precondition DFT's relaxation (5 atoms): 10 s on 4 vCPUs (Intel Xeon).", "VASP, PBEsol relaxation (5 atoms, 5×5×5 k-mesh, 3 steps): 23 s on 16 vCPUs (AMD EPYC).", "VASP, PBEsol single point with band energies (5 atoms, 128 k-points, bands at 49 k-points): 24 s on 16 vCPUs (AMD EPYC).", "Together these used 25 vCPU-minutes."]}}